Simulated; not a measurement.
{"property": "binding energies and charge levels of a defect pair", "host": "In₀.₅Ga₀.₅As, with In and Ga in alternate (001) planes (the real alloy is mostly random)", "formula": "InGaAs2", "space_group": "P-4m2", "defect": "C on a site of As next to Si on a site of In", "symbol": "C_As–Si_In", "method": "The defects' values and the gaps are calculated by DFT, and not measured. The main ones are the hybrid HSE06's, with r²SCAN's beside them where those were obtained. The program is the DFT code, a plane-wave PAW code, at 420 eV, with one mean-value k-point in each supercell. In every functional the cell is held at r²SCAN's lattice, and the host's sites and the distances between them are r²SCAN's. At each charge r²SCAN relaxed many starts in the small cell (sites, bonds made or broken, spins and random moves), and the best of those in the main cell. HSE06 then relaxed the best few at the charges that might be stable, with further starts where a carrier might settle on one atom. In the main cell the lowest states' energies add r²SCAN's change from that k-point to a 2×2×2 mesh. Charged cells have Kumagai and Oba's correction (Phys. Rev. B 89, 195205), by our own code, with the static permittivity. Band edges are the perfect crystal's in the same functional, a hybrid's from a coarse mesh plus r²SCAN's change to a fine one, and they aren't shifted to the measured gap. As a check of the size, r²SCAN's lowest structures were relaxed again in the large cell. There is no spin–orbit coupling, dispersion term or vibrational energy. Each run's spin is collinear and fixed. Open shells with no net spin were tried only on dangling bonds in a covalent crystal, or where some moments had turned over by themselves. Holes on separate anions were mostly tried only with parallel spins, so their net spin is undecided.", "known_error": "Against 60 measured levels of pairs, most of them in Si and none a deep one in an oxide, this method's HSE06 missed by 0.09 eV on average and by at most 0.42, so close levels or spins may be in the wrong order, and 14 of the 60 came out metastable or at or beyond a band's edge. Against 18 measured binding energies HSE06 missed by 0.21 eV on average and by at most 0.74, nearly always binding too strongly. Other functionals' values weren't checked against measurements. Levels in wide-gap oxides and nitrides are probably less sure, since they move with the share of exact exchange. The large cell moved about 95% of r²SCAN's levels and bindings by 0.09 eV or less, though it tends to move a layered host's further. Searching 61 defects again, with three times the random moves, found a lower state in HSE06 for 5 of them, by 0.2 to 0.5 eV, and at 7 of 183 stable charges.", "definitions": "The two parts are nearest neighbours of their kinds of site, and an interstitial lies beside its partner or on an atom beside it. A binding energy is the separate parts' energy less the pair's, so it's positive where they attract. At a fixed charge the parts share it in the cheapest way that their counted states allow, which may leave a hole (h⁺) or an electron (e⁻) to the crystal. At a given Fermi level each has its own stable charge, and electrons come and go at that level. A neutral defect is the lowest of its neutral state and its charged ones with their carriers given to the crystal, at the band's edge or self-trapped. Each charge has the lowest sites, shape and spin that were found for it, so a level may join states on unlike sites. Levels are thermodynamic. Stable charges, structures and unlabelled values are HSE06's. A level at or just beyond an edge is of a localised state, and may lie inside the real gap, above all where HSE06's is too narrow. Another functional's values are for the same charges, from its own valence band, and may lie outside its own gap. They're left out where no such state was obtained in it, or its lowest isn't counted. A state isn't counted if a carrier has over 30% of its weight spread on the far half of the atoms, so shallow, hydrogen-like levels are missing, and such a donor or acceptor shows as charged across the gap. Nor is one in which the host breaks down at an extreme charge, by joining its anions with more holes than the parts bring or by further atoms leaving their sites, though most that have a milder charge's shape do count, as do most pairs with v_O at +2. Such states weren't searched in full. A state's energy is its cell's less the perfect cell's, with its electrons exchanged at the valence band's top and no reservoir for its atoms. Its nearest atoms are in Å from its middle. An atom's moment is the spin in its share of the cell, which can be a neighbour's dangling bond's. A small v is a vacancy.", "notes_with_values_in_HSE06_unless_they_name_another_method": ["Some of these results are doubtful; see the notes after them."], "band_gap_eV": {"HSE06": 0.63, "r2SCAN": 0.29}, "binding_energies": {"at_fixed_charge": [{"reaction": "C_As(-1) + Si_In(+1) → C_As–Si_In(0)", "binding_eV": {"HSE06": 0.36, "r2SCAN": 0.35, "r2SCAN_in_the_large_cell": 0.35}}], "by_fermi_level_in_HSE06": [{"fermi_level": "the valence band's top", "reaction": "C_As(-1) + Si_In(+1) → C_As–Si_In(0)", "binding_eV": {"HSE06": 0.36}}, {"fermi_level": "mid-gap", "reaction": "C_As(-1) + Si_In(+1) → C_As–Si_In(0)", "binding_eV": {"HSE06": 0.36}}, {"fermi_level": "the conduction band's bottom", "reaction": "C_As(-1) + Si_In(+1) → C_As–Si_In(0)", "binding_eV": {"HSE06": 0.36}}], "between_neutral_defects_in_HSE06": {"binding_eV": {"HSE06": 0.99}, "with_their_carriers_in_the_crystal": ["C_As(-1)", "Si_In(+1)"]}, "further_apart_in_r2SCAN": {"charge": 0, "about": "Some pairings beyond nearest neighbours, on the nearest pair's kinds of site, each relaxed once at its spin, with no search. A negative energy means that it's bound more strongly.", "pairings": [{"sites_apart_Å": 4.8, "energy_above_the_nearest_pair_eV": {"r2SCAN": 0.06}}, {"sites_apart_Å": 4.91, "energy_above_the_nearest_pair_eV": {"r2SCAN": 0.06}}]}}, "stable_charges_in_HSE06": [0], "charge_transition_levels": [], "parts_alone": {"C_As": {"stable_charges_in_HSE06": [-1], "charge_transition_levels": []}, "Si_In": {"stable_charges_in_HSE06": [1], "charge_transition_levels": []}}, "states": [{"method": "HSE06, with r²SCAN's change to the finer mesh in its energy", "charge": 0, "stable_for_fermi_levels_eV": [0.0, 0.63], "net_spin_μB": 0, "structure": "One C lies 0.31 Å from a 4-fold site of As, with 1 Si at 1.91 Å, 2 Ga at 2.12 Å and 1 In at 2.30 Å. One Si lies 0.40 Å from a 4-fold site of In, with 1 C at 1.91 Å and 3 As at 2.45 to 2.47 Å. Those two atoms are 1.91 Å apart.", "energy_eV": {"HSE06": 9575.013}, "of_which_Kumagai_Oba_correction_eV": 0, "nearest_atoms": ["C 0.00 -0.76 0.58", "Si 0.00 0.76 -0.58", "Ga -1.71 -0.90 1.82", "Ga 1.71 -0.90 1.82", "In 0.00 -2.70 -0.65", "As 0.00 2.89 0.64", "As 1.86 0.99 -2.19", "As -1.86 0.99 -2.19"]}], "search": {"charges_tried": [-2, -1, 0, 1, 2], "r2SCAN_relaxations_in_the_small_cell": 284, "r2SCAN_relaxations_in_the_main_cell": 18, "HSE06_relaxations": 1}, "host_crystal": {"lattice": "relaxed in r²SCAN", "primitive_cell_Å": ["4.1527 0.0000 0.0000", "0.0000 4.1527 0.0000", "0.0000 0.0000 5.9236"], "atoms_Å": ["In 0.0000 0.0000 0.0000", "Ga 2.0764 2.0764 2.9618", "As 0.0000 2.0764 1.5987", "As 2.0764 0.0000 4.3249"], "static_permittivity_in_r2SCAN_xx_yy_zz": [13.7, 13.7, 13.3], "supercells": {"small": {"atoms": 64, "nearest_image_Å": 11.7}, "main": {"atoms": 216, "nearest_image_Å": 17.6, "matrix": [[3, -3, 0], [3, 3, 0], [0, 0, 3]], "k_point": [0.23, -0.23, -0.25]}, "large": {"atoms": 408, "nearest_image_Å": 24.2}}}, "notes_on_the_results": {"notes_with_values_in_HSE06_unless_they_name_another_method": ["C_As–Si_In(0) is metastable: in r²SCAN the same atoms are 0.11 eV lower as another defect, which isn't counted and wasn't itself searched. There: One Ga lies 0.44 Å from a 4-fold site of In, with 1 C at 2.10 Å and 3 As at 2.51 to 2.57 Å. One C lies 0.40 Å from a 4-fold site of As, with 1 Si at 1.91 Å, 2 Ga at 2.10 to 2.12 Å and 1 In at 2.33 Å. One Si lies 0.41 Å from a 4-fold site of In, with 1 C at 1.91 Å and 3 As at 2.45 to 2.48 Å. One In lies 0.47 Å from a 4-fold site of Ga, with 1 C at 2.33 Å and 3 As at 2.68 to 2.70 Å."]}, "run_times": ["search of many r²SCAN relaxations, four at a time, in the small cell, 9 runs (64 atoms): 1,199 to 2,753 s each on 16 vCPUs (AMD EPYC).", "r²SCAN relaxation, in the main cell, 21 runs: 7 to 17 s each on one H100.", "HSE06 band edges, in the primitive cell (4 atoms): 13 s on 32 vCPUs (AMD EPYC).", "r²SCAN band edges, in the primitive cell, 2 runs (4 atoms): 5 to 14 s each on 32 vCPUs (AMD EPYC).", "HSE06 relaxation, in the main cell, 2 runs: 20 to 21 s each on one H100.", "r²SCAN single point, in the main cell on 2×2×2 k-points, 8 runs: 12 to 23 s each on one H100.", "r²SCAN single point, in the main cell: 6 s on one H100.", "r²SCAN relaxation, in the large cell, 2 runs: 15 to 20 s each on one H100."]}